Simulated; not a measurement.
{"formula": "BiCuO2", "space_group": "C2/m", "property": "Bader charges", "method": {"name": "r²SCAN, with Bader's analysis of the density", "program": "our DFT code", "known_error": "In our tests on over 100 crystals, our DFT code's and VASP's mean charges of an element differed by 0.01 e in the median, and by about 0.3 e at most, in perchlorates, where our DFT code's match a calculation with all the electrons."}, "notes": ["A Bader charge is not an oxidation state: in a salt it's usually smaller, and in an alloy it also counts how the atoms share the space.", "Our own script averages the atoms' charges, and gives any maximum of the density on a bond between two like atoms of a non-metal or metalloid to those atoms.", "The values leave out spin–orbit coupling.", "The remaining notes are on the crystal's structure and ground state.", "r²SCAN binds monovalent Cu in oxides too weakly against divalent Cu and the metal, by about 0.1 eV for each Cu atom in our test against measurement. So it makes Cu₂O unstable against CuO and Cu, though the real one is stable.", "r²SCAN puts Cu's and Ag's filled d levels too high, so such a compound's gap is typically 0.8 to 1.5 eV too narrow, and can close.", "With spin–orbit coupling a gap in r²SCAN is usually too narrow, so it needn't be nearer the real one than the gap without."], "caution": "The crystal's structure or ground state is in some doubt; see the notes after the results.", "structure": {"cell": {"a": 11.408, "b": 3.594, "c": 6.799, "beta": 99.35}, "sites": [["Bi", "4i", 0.2442, 0, 0.7363], ["Cu", "2a", 0, 0, 0], ["Cu", "2d", 0, 0.5, 0.5], ["O", "4i", 0.1515, 0, 0.1294], ["O", "4i", 0.3415, 0, 0.4897]], "relaxed_in": "r²SCAN", "starting_structure": "a calculated one from the Alexandria database"}, "values": {"mean_charges_e": {"Bi": 1.88, "Cu": 0.59, "O": -1.24}, "mean_basin_volumes_Å3": {"Bi": 20.2, "Cu": 20.6, "O": 14.0}}, "ground_state": {"method": "r²SCAN", "program": "our DFT code", "energy_above_hull_meV_per_atom": 100, "magnetic_order": "none"}, "notes_on_the_results": {"notes": ["The remaining notes are on the crystal's structure and ground state.", "Another structure of this formula, one from the Materials Project in space group P2_1/m, lies 51 meV per atom below the crystal."]}, "run_times": {"this_property": ["Our DFT code, r²SCAN single point with Bader charges (8 atoms, 324 k-points): 21 s on 4 vCPUs (AMD EPYC)."]}}